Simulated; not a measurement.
{"formula": "CsBe2ScF8", "space_group": "R-3", "property": "relaxed structure and formation energy", "method": {"name": "r²SCAN", "program": "dft", "known_error": "On oxides and halides in our tests, it missed measured formation enthalpies by 0.07 eV per atom and volumes by 1% on average. Its competing phases and elements may have used any of our builds. Put on one zero, their energies agreed within 0.13 meV per atom in nine of ten, but about one magnetic run in fifty ended in another state."}, "notes": ["A learned potential took the relaxation's first steps, and DFT finished it. No distortion of lower symmetry was looked for, except any that an order of spins or orbitals brings, so the crystal may be unstable against one.", "The hull is built from a list of measured and predicted phases of these elements, in the same method. Most of those were relaxed by a learned potential and then loosely by DFT, which in a few left the potential's cell as it was.", "In our tests the cohesive energies of 22 transition metals missed by 0.4 eV per atom on average, and a compound carries its elements' errors in proportion.", "A label such as F1 counts that element's sites, in the structure's order.", "The formation energy is relative to bcc Cs, hcp Be, hcp Sc (ferromagnetic in r²SCAN, unlike the real metal; the moments lower that metal by about 40 meV per Sc atom) and F₂ molecules.", "Our list of phases has no other structure of this formula, so none was compared.", "The gap of a halide in r²SCAN is typically 25 to 35% too narrow, by our tests."], "structure": {"cell": {"a": 5.025, "c": 25.48}, "sites": [["Cs", "3a", 0, 0, 0], ["Be", "6c", 0, 0, 0.2361], ["Sc", "3b", 0, 0, 0.5], ["F", "6c", 0, 0, 0.2943], ["F", "18f", 0.0214, 0.4028, 0.8797]], "relaxed_in": "r²SCAN", "before_relaxation": {"source": "a calculated one from the Alexandria database", "space_group": "R-3", "cell": {"a": 5.157, "c": 25.277}, "sites": [["Cs", "3a", 0, 0, 0], ["Be", "6c", 0, 0, 0.2371], ["Sc", "3b", 0, 0, 0.5], ["F", "6c", 0, 0, 0.2962], ["F", "18f", 0.0205, 0.4173, 0.8803]]}}, "values": {"formation_energy_eV_per_atom": -3.709, "energy_above_hull_meV_per_atom": 9, "cohesive_energy_eV_per_atom": 5.32, "band_gap_eV": 6.72, "gap_is_direct": false, "least_direct_gap_eV": 6.73, "density_g_per_cm3": 3.11, "volume_Å3_per_atom": 15.48, "magnetic_order": "none", "dimensions_of_bonding": 3, "is_polar": false, "nearest_neighbours_Å": {"Be–F": 1.48, "Sc–F": 2.02, "Cs–F": 3.07}, "neighbours": {"Cs": "12 F (6 at 3.07 and 6 at 3.64 Å) [6 more F at 4.33 Å]", "Be": "4 F (1 at 1.48 and 3 at 1.58 Å) [BeF₄ tetrahedron]", "Sc": "6 F at 2.02 Å [ScF₆ octahedron]", "F1": "1 Be at 1.48 Å and 3 Cs at 3.07 Å", "F2": "1 Be at 1.58 Å, 1 Sc at 2.02 Å and 1 Cs at 3.64 Å"}, "shortest_distances_of_other_pairs_Å": {"Be–Sc": 3.4, "Cs–Be": 3.82}, "lowest_mixture_of_other_formulas": [{"formula": "CsBe2F5", "space_group": "P4_132", "share_of_atoms": 0.444, "formation_energy_eV_per_atom": -3.444, "structure_is_from": "the Materials Project"}, {"formula": "CsSc3F10", "space_group": "Pmma", "share_of_atoms": 0.389, "formation_energy_eV_per_atom": -4.124, "structure_is_from": "the Materials Project"}, {"formula": "BeF2", "space_group": "P3_121", "share_of_atoms": 0.167, "formation_energy_eV_per_atom": -3.503, "structure_is_from": "the Materials Project"}], "energy_above_that_mixture_meV_per_atom": 9}, "notes_on_the_results": {"notes": ["Through its 4 F, Be shares corners with 3 Sc. Through its 6 F, Sc shares corners with 6 Be. That count leaves out Cs.", "No moments survive from a start with parallel spins.", "The band gap is indirect, from Γ to the zone-boundary point k = (0, 0.5, 1). The least direct gap lies at a point near k = (0.48, −0.26, 0.19). Here k is in the reciprocal axes of the conventional cell."]}, "run_times": {"relaxation_and_ground_state": ["The learned potential PET-MAD, first guess at the structure, which DFT may not use (12 atoms): 10 s on 4 vCPUs (Intel Xeon).", "r²SCAN single point, 2 runs (12 atoms): 8 s (49 k-points, spin-polarised) and 11 s (242 k-points) on 4 vCPUs (Intel Xeon).", "r²SCAN relaxation (12 atoms, 49 k-points, 6 steps): 13 s on 4 vCPUs (Intel Xeon).", "r²SCAN single point with band energies, 2 runs (12 atoms, 49 k-points): 7 s (bands at 26 k-points) and 12 s (bands at 47 k-points) on 4 vCPUs (Intel Xeon).", "Together these used 4.1 vCPU-minutes."]}}